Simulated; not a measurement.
{"formula": "V2Rh3Ir3", "space_group": "P-6m2", "property": "orbital make-up of the electronic states", "method": {"name": "r²SCAN, with Löwdin's projections of the states", "program": "our DFT code", "known_error": "In our tests on 61 crystals, our DFT code and VASP agreed within 0.05 eV on a centre and 1 point on a share nine times in ten, but another choice of orbitals often changes a share by 10 to 60% of itself, and typically moves a centre by 0.1 eV, or by 0.3 for an early metal's d and 0.7 for a metal's p."}, "notes": ["Our DFT code projects the states on free atoms' orbitals, made orthogonal by Löwdin's method, and our own script averages over energy, so counts and shares are approximate.", "A shell's centre is the mean energy of the middle 80% of its filled states, over all its element's atoms, and its marks are the means around their 10% and 90% points. Its count includes its share of the bonds, so a formally empty shell has one too.", "Energies are from the Fermi level, and states are counted down to −12 eV, or −17 for V 3d. A shell may have gaps between its marks, so its centre is a mean and needn't be a level. Weight in a distant band can pull a mark far out, and the centre too.", "Densities of states are of both spins, and are converged to about 5%, except beside narrow peaks and in dips. Those at the Fermi level are averaged over about 0.1 eV, so beside a steep edge they take in its tail.", "The rest of the states lies in shells that aren't named, such as most elements' outer s, or in no orbital, as between the atoms. Most metals' empty p shells aren't projected on, so their neighbours' counts and shares take in part of that weight.", "These states are calculated without spin–orbit coupling, which would split Ir 5d."], "structure": {"cell": {"a": 5.4, "c": 4.306}, "sites": [["V", "1a", 0, 0, 0], ["V", "1d", "1/3", "2/3", 0.5], ["Rh", "3j", 0.4988, 0.5012, 0], ["Ir", "3k", 0.8335, 0.1665, 0.5]], "relaxed_in": "r²SCAN", "starting_structure": "a calculated one from the Open Quantum Materials Database"}, "values": {"filled_shells": {"V 3d": {"electrons_per_atom": 3.8, "centre_eV": -2.35, "lower_mark_eV": -5.5, "upper_mark_eV": -0.5}, "Rh 4d": {"electrons_per_atom": 8.2, "centre_eV": -3.35, "lower_mark_eV": -5.8, "upper_mark_eV": -1.1}, "Ir 5d": {"electrons_per_atom": 7.8, "centre_eV": -3.71, "lower_mark_eV": -6.1, "upper_mark_eV": -1.1}}, "states_at_the_fermi_level_per_eV_per_atom": 0.44, "mean_states_per_eV_per_atom_in_ranges_from_the_fermi_level": {"−1.5 to 0 eV": 0.98, "−0.3 to 0 eV": 0.5, "0 to 0.3 eV": 0.5, "0 to 1.5 eV": 1.07}, "shares_at_the_fermi_level_percent": {"Rh 4d": 38, "Ir 5d": 31, "V 3d": 20, "the rest": 12}, "states_at_the_fermi_level_per_eV_per_atom_of_its_element": {"V 3d": 0.35, "Rh 4d": 0.44, "Ir 5d": 0.36}}, "ground_state": {"method": "r²SCAN", "program": "our DFT code", "energy_above_hull_meV_per_atom": 0, "magnetic_order": "none"}, "notes_on_the_results": {"notes": ["Within 1.5 eV of the Fermi level the density of states, per eV and atom and averaged over about 0.1 eV, is highest (1.74) at +1.15 eV. Within 1.5 eV of the Fermi level it is lowest (0.44) at the Fermi level."]}, "run_times": {"this_property": ["Our DFT code, r²SCAN single point with density of states (8 atoms, 8×8×8 k-mesh, 2,940-point k-mesh for the density of states): 2.7 min on 4 vCPUs (Intel Xeon)."]}}